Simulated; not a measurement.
{"formula": "Pd4S", "space_group": "P-42_1c", "property": "core-level shift in X-ray photoemission", "of": {"line": "Pd 3d", "reference": "palladium, in space group 225"}, "method": {"name": "r²SCAN without spin–orbit coupling, with a core electron lifted to the Fermi level on one atom in a supercell of 40 atoms, and the valence electrons relaxed (ΔSCF). Our own script subtracts the reference crystal's result", "program": "VASP 6.6.1", "known_error": "In our tests on 43 lines of metals it missed the measured shifts by 0.3 eV on average, and Pd's and Pt's in intermetallics were about 0.6 too high."}, "notes": ["A positive shift is a higher binding energy than the reference's. The initial-state part is from the level's depth in the ground state, and the screening part is positive where the hole is screened less well than in the reference. Satellites, vibrations and surfaces are left out.", "The level's depth is from the crystal's own cell, and the screening part from two runs of the supercell with the same settings, with the hole and without. There the hole's atom is a species of its own, and the others may have softer PAW files.", "The reference was calculated at its measured structure."], "values": {"binding_energy_from_the_fermi_level_eV": 335.58, "binding_energy_shift_eV": 0.5, "initial_state_part_eV": 0.01, "screening_part_eV": 0.49, "counted_from": "the Fermi level", "reference_counted_from": "the Fermi level"}, "structure": {"cell": {"a": 5.15, "c": 5.617}, "sites": [["Pd", "8e", 0.1488, 0.2676, 0.3421], ["S", "2a", 0, 0, 0]], "relaxed_in": "r²SCAN", "starting_structure": "a calculated one from the Materials Project"}, "ground_state": {"method": "r²SCAN", "program": "our DFT code", "energy_above_hull_meV_per_atom": 0, "magnetic_order": "none"}, "run_times": {"this_property": ["VASP, r²SCAN ground state with its core levels, 2 runs: 15 s (1 atom, 24×24×24 k-mesh) and 97 s (10 atoms, 588 k-points) on 16 vCPUs (AMD EPYC).", "VASP, r²SCAN ΔSCF core-level binding energy from a ground state and a core-hole run, 2 runs: 4.9 min (27 atoms, 4×4×4 k-mesh) and 11 min (40 atoms, 45 k-points) on 16 vCPUs.", "Together these used 4.7 vCPU-hours.", "Its runs, timed or not, include those on its reference."]}}